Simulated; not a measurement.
{"formula": "Cs2PtH4", "space_group": "P4_2/mnm", "property": "orbital make-up of the electronic states", "method": {"name": "r²SCAN, with Löwdin's projections of the states", "program": "our DFT code", "known_error": "In our tests on 61 crystals, our DFT code and VASP agreed within 0.05 eV on a centre and 1 point on a share nine times in ten, but another choice of orbitals often changes a share by 10 to 60% of itself, and typically moves a centre by 0.1 eV, or by 0.3 for an early metal's d and 0.7 for a metal's p."}, "notes": ["Our DFT code projects the states on free atoms' orbitals, made orthogonal by Löwdin's method, and our own script averages over energy, so counts and shares are approximate.", "A shell's centre is the mean energy of the middle 80% of its filled states, over all its element's atoms, and its marks are the means around their 10% and 90% points. Its count includes its share of the bonds, so a formally empty shell has one too.", "Energies are from the valence-band top, and states are counted down to −12 eV, or −17 for Cs 5p. A shell may have gaps between its marks, so its centre is a mean and needn't be a level. Weight in a distant band can pull a mark far out, and the centre too.", "The shares of the highest filled and the lowest empty state are means over any states that are degenerate with them. Those within 0.3 eV can differ, since a flatter band nearby can outweigh that state.", "The empty d shell of Cs isn't projected on, so the other atoms' shares take in part of that weight.", "These states are calculated without spin–orbit coupling, which would split Cs 5p and Pt 5d.", "The remaining notes are on the crystal's structure and ground state.", "The gap in r²SCAN is typically 20 to 30% too narrow, by our tests.", "With spin–orbit coupling a gap in r²SCAN is usually too narrow, so it needn't be nearer the real one than the gap without."], "caution": "Some of these results are doubtful; see the notes after them.", "structure": {"cell": {"a": 6.195, "c": 8.779}, "sites": [["Cs", "4d", 0, 0.5, 0.25], ["Pt", "2a", 0, 0, 0], ["H", "4e", 0, 0, 0.1878], ["H", "4f", 0.1883, 0.1883, 0]], "relaxed_in": "r²SCAN", "starting_structure": "a calculated one from the Materials Project"}, "values": {"filled_shells": {"Cs 5p": {"electrons_per_atom": 6.0, "centre_eV": -7.53, "lower_mark_eV": -7.9, "upper_mark_eV": -7.1}, "Pt 5d": {"electrons_per_atom": 9.1, "centre_eV": -0.85, "lower_mark_eV": -4.2, "upper_mark_eV": -0.1}, "H 1s": {"electrons_per_atom": 1.3, "centre_eV": -1.92, "lower_mark_eV": -5.0, "upper_mark_eV": -0.7}}, "shares_within_0.3_eV_of_the_valence_band_top_percent": {"Pt 5d": 81, "H 1s": 2, "the rest": 17}, "shares_within_0.3_eV_of_the_conduction_band_bottom_percent": {"H 1s": 12, "Pt 5d": 4, "the rest": 83}, "shares_of_the_highest_filled_state_percent": {"Pt 5d": 75, "H 1s": 3, "the rest": 22}, "shares_of_the_lowest_empty_state_percent": {"H 1s": 16, "Pt 5d": 5, "the rest": 80}}, "ground_state": {"method": "r²SCAN", "program": "our DFT code", "energy_above_hull_meV_per_atom": 0, "magnetic_order": "none"}, "notes_on_the_results": {"notes": ["The highest energy at which Cs 5p holds most of the states is −7.17 eV, and the next band begins 2.20 eV above that.", "The rest of the states lies in shells that aren't named, such as most elements' outer s, or in no orbital, as between the atoms. At the conduction-band bottom it is so large that the named shells are a poor description. Most metals' empty p shells aren't projected on, so their neighbours' counts and shares take in part of that weight."]}, "run_times": {"this_property": ["Our DFT code, r²SCAN single point with density of states (14 atoms, 48 k-points, 567-point k-mesh for the density of states): 11 s on 16 vCPUs (AMD EPYC)."]}}